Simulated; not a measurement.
{"formula": "YMnTeO6", "space_group": "C2/c", "property": "refractive index and optical absorption", "method": {"name": "r²SCAN+U by independent particles, moved to HSE06's gap, without excitons, local fields, phonons or spin–orbit coupling", "program": "dft", "known_error": "We have no test on magnets, and in our tests on 54 other crystals with direct gaps over 1.2 eV, it missed the refractive index measured below the gap by 3% on average."}, "notes": ["In a magnet one shift for all transitions is crude, and those within an ion's own shell, which colour many such crystals, are missing. If p, d or f levels of Te form a band edge, spin–orbit coupling mixes them, which can brighten a weak or forbidden transition, though not one that parity forbids, and can shrink the spread between polarisations.", "The onsets share the error of HSE06's gap. In our tests on 44 magnetic insulators of 3d metals, HSE06 missed the measured gap, mostly an edge of absorption, by 0.7 eV on average, and was usually too wide.", "The remaining notes are on the crystal's structure and ground state.", "In our tests on oxides, the gap in r²SCAN with a U missed measured ones by 0.5 eV on average, and was about as often too wide as too narrow.", "r²SCAN+U can choose the wrong magnetic order, or give one to a crystal that really has none.", "With a U, an order of the d orbitals can distort a crystal far more than it really does."], "caution": "Some of these results are doubtful; see the notes after them.", "structure": {"cell": {"a": 5.283, "b": 8.736, "c": 9.715, "beta": 91.46}, "sites": [["Y", "4a", 0, 0, 0], ["Mn", "4e", 0, 0.3294, 0.25], ["Te", "4e", 0, 0.6665, 0.25], ["O", "8f", 0.1361, 0.4978, 0.3592], ["O", "8f", 0.1565, 0.1881, 0.8679], ["O", "8f", 0.1889, 0.1737, 0.3541]], "relaxed_in": "r²SCAN+U (U = 1.7 eV on Mn)", "starting_structure": "a calculated one from the Open Quantum Materials Database"}, "values": {"refractive_index_at_long_wavelengths": 1.93, "electronic_permittivity": 3.73, "refractive_index_at_589_nm": 1.97, "refractive_index_at_589_nm_by_polarisation": {"at 29° from c": 1.88, "at 30° from a": 1.98, "along b": 2.05}, "birefringence_at_long_wavelengths": 0.155, "birefringence_at_589_nm": 0.174, "abbe_number": 31, "onset_of_direct_absorption_at_1_per_μm_eV": 3.22, "onset_above_band_gap_eV": 0.03, "onset_of_direct_absorption_at_10_per_μm_eV": 4.66, "direct_absorption_at_589_nm_per_μm": 0, "efficiency_of_an_ideal_solar_cell_0.5_μm_thick_by_direct_absorption_percent": 1.0}, "ground_state": {"method": "r²SCAN+U", "program": "dft", "energy_above_hull_meV_per_atom": 0, "magnetic_order": "antiferromagnetic"}, "notes_on_the_results": {"notes": ["Every transition is moved up by 1.57 eV, which makes the least direct gap 3.22 eV, as in HSE06. The band gap in HSE06 is 3.20 eV, and without phonons nothing is absorbed between the two.", "The transition across r²SCAN+U's least direct gap is weak: its Kane energy 2|p|²/m is 0.03 eV, as a mean over polarisations. Several states lie at each end, and the Kane energy is summed over those at one end. No transition at that point up to 3.0 eV higher has a mean Kane energy of 1 eV.", "Some polarisation reaches 1 per μm at 3.22 eV, but from 3.41 to 4.52 eV none does, and only at 4.65 eV do they all. The first polarisation lies at 3° from a and the last at 37° from c, 58° apart. In between, the strongest absorption falls back to 0.00 per μm, at 3.62 eV.", "Up to 10 eV, the mean ε₂, smoothed, has peaks of 2.5 at 6.3 eV, 3.5 at 7.2 eV and 3.6 at 8.9 eV.", "Sunlight (AM1.5G) offers 1.1 mA/cm² above the band gap of 3.20 eV, of which a film 500 nm thick on a mirror, with no reflection at its front, absorbs 0.4. With only the radiative loss of a perfect absorber with that gap, a film's efficiency would be 1.0%.", "A weaker band lies below the main absorption, and the onset at 1 per μm may be either's.", "The remaining notes are on the crystal's structure and ground state.", "The crystal's relaxation began in space group P-31c with 18 atoms in the primitive cell, and didn't keep that symmetry."]}, "run_times": {"this_property": ["HSE06 single point with band energies (36 atoms, 16 k-points, bands at 6 k-points, spin-polarised): 7.1 min on 16 vCPUs (Intel Xeon).", "r²SCAN+U single point with independent-particle optics, 2 runs (36 atoms, 90 k-points, spin-polarised): 55 s (1 k-point for the optics, 90 empty bands) and 43 min (140 empty bands) on 16 vCPUs (AMD EPYC).", "Together these used 14 vCPU-hours."]}}